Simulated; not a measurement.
{"formula": "Ca3MgSe4", "space_group": "P4/mmm", "property": "lattice thermal conductivity", "of": {"temperature_K": 600}, "method": {"name": "the phonons' Boltzmann equation with three-phonon, four-phonon and isotope scattering, and wave-like tunnelling between branches, on forces from r²SCAN+rVV10", "program": "The DFT code, phono3py 4.13 and FourPhonon 1.3, with our own scripts for the force constants", "known_error": "In our tests near 300 K, some in PBEsol, crystals that were too anharmonic for this method or had imaginary modes came out at 0.3 to 4 times the measured value."}, "notes": ["Ca and Mg are ordered here on sites with like surroundings, over which a real sample may mix them at random. The conductivity is the ordered model's. Scattering by disorder is left out, so the disordered alloy's may be several times lower, above all where it mixes unlike masses.", "An element's sites are numbered in the order in which the structure lists them.", "Wavevectors q are in the reciprocal axes of the conventional cell.", "The remaining notes are on the crystal's structure and ground state.", "The gap in r²SCAN+rVV10 is typically 20 to 30% too narrow, by our tests."], "caution": "Some of these results are doubtful; see the notes after them.", "structure": {"cell": {"a": 4.118, "c": 11.569}, "sites": [["Ca", "1a", 0, 0, 0], ["Ca", "2h", 0.5, 0.5, 0.2546], ["Mg", "1b", 0, 0, 0.5], ["Se", "1c", 0.5, 0.5, 0], ["Se", "1d", 0.5, 0.5, 0.5], ["Se", "2g", 0, 0, 0.2596]], "relaxed_in": "r²SCAN+rVV10", "starting_structure": "a calculated one, made by putting other elements into a structure from the Materials Project or the Crystallography Open Database and relaxing it with the learned potential PET-OMat"}, "values": {"conductivity_W_per_m_K": null}, "ground_state": {"method": "r²SCAN+rVV10", "program": "dft", "energy_above_hull_meV_per_atom": 34, "magnetic_order": "none"}, "notes_on_the_results": {"notes": ["The conductivity isn't settled, since at 600 K the calculated widths of its phonons are on average 25.9% of their frequencies, counting none as over 100%, and we trust this perturbation theory only up to 8%. Without four-phonon scattering, whose calculated rates are unsure once they are so high, the mean width would be 11.3%. The fitted force constants give no imaginary phonon.", "The solution itself came to 1.10 W/(m K), as a mean over directions. That and the figures below may be far off, and count as no values. In our tests, crystals that were too anharmonic mostly came out at 0.4 to 0.9 times their measured conductivities, but CuI at 4 times. The force constants were fitted to the forces in 90 randomly displaced supercells, with Born charges found by perturbation theory with r²SCAN.", "By direction, the solution came to 1.20 W/(m K) in the plane of a and b, and 0.89 along c.", "The heat capacity is 1.67 MJ/(m³ K). In displacements as large as classical thermal motion's, the cubic forces are 25% of the harmonic ones. The strongest bonds set that figure, which says little of a loosely held atom. Over all the modes, most of which carry little heat, the phonons' widths are on average 25.9% of their frequencies, and would be 11.3% without four-phonon scattering. Four-phonon collisions make 47% of the scattering of those that carry the heat.", "Half of the heat is carried by phonons below 99 cm⁻¹, and nine tenths below 207, in a spectrum that reaches 293. Half is carried by free paths of over 2.1 nm, in modes that hold 3.2% of the heat capacity. Half is carried by phonons that are faster than 2.5 km/s, and half by those that live longer than 1.1 ps. These medians follow whichever modes still carry the heat, so more scattering can raise them.", "By frequency, in steps of 25 cm⁻¹ from zero, the shares of the heat are 19, 18, 3, 10, 17, 10, 2, 7, 6 and 4%, with 3% above 250. By branch, counted from the lowest at each wavevector, the first 6 carry 25, 7, 9, 1, 4 and 6%, and the other 18 together 49%.", "These are the 8 modes with the largest shares of the heat on this mesh of 1,445 wavevectors, each with its number of equivalent wavevectors, its frequency, speed and lifetime, and their joint share: branch 1 at q = (1/17, 0, 0), ×4, 14 cm⁻¹, 2.8 km/s, 100 ps, 10.1%; branch 3 at q = (1/17, 0, 1/5), ×8, 38 cm⁻¹, 5.1 km/s, 4.8 ps, 3.0%; branch 1 at q = (2/17, 1/17, 0), ×8, 30 cm⁻¹, 2.6 km/s, 17 ps, 2.2%; branch 1 at q = (2/17, 0, 0), ×4, 27 cm⁻¹, 2.8 km/s, 29 ps, 2.1%; branch 3 at q = (1/17, 0, 0), ×4, 24 cm⁻¹, 5.0 km/s, 6.4 ps, 2.0%; branch 2 at q = (0, 0, 1/5), ×2, 17 cm⁻¹, 2.8 km/s, 26 ps, 1.6%; branch 1 at q = (0, 0, 1/5), ×2, 17 cm⁻¹, 2.8 km/s, 26 ps, 1.6%; branch 1 at q = (1/17, 1/17, 0), ×4, 19 cm⁻¹, 2.7 km/s, 18 ps, 1.5%. The modes nearest Γ also stand for the longer waves that the mesh misses, so their shares, and those of the lowest frequencies, depend on the mesh. The four-phonon rates are sampled at random, so the lifetime and share of a mode that is scattered mostly that way can be far off.", "It would be 120% higher without four-phonon scattering, 1% higher with one isotope of each element, and the same by relaxation times. The rise without four-phonon scattering is more than those collisions' share suggests, partly since it rests on modes with little other scattering, which are sampled coarsely. Tunnelling between modes gives 28% of it, or 0.31 W/(m K), which is left out of the shares of the heat above. Our own correction for the longest sound waves, which phono3py's mesh samples poorly, gives 7% of the conductivity. In grains of 100 nm, whose walls scatter every phonon, it is 0.97 W/(m K), or 88% as much. That includes 0.31 W/(m K) of tunnelling, which was calculated again with the walls' scattering added to the modes' widths. Of the heat in those grains, tunnelling aside, half is carried below 110 cm⁻¹ and nine tenths below 216, and the lowest three branches carry 30%. With tunnelling, the conductivity within such a grain is 1.04 W/(m K) along a, 1.04 along b and 0.81 along c. Tunnelling isn't calculated again for the mean values without four-phonon scattering and with one isotope of each element, but is held at 0.31 W/(m K).", "By the fitted force constants, the lowest optical mode at Γ is 63 cm⁻¹, moving the atoms mostly perpendicular to c, with 68% of its kinetic energy on Mg and 32% on Se (30% on Se2); and the lowest mode of the waves that double the cell, at Z, is 39 cm⁻¹, moving the atoms mostly perpendicular to c, with 80% of its kinetic energy on Se (41% on Se2 and 39% on Se3) and 18% on Ca (18% on Ca2). Under 40 cm⁻¹ the fit can be off by tens of cm⁻¹, and can hide a weak instability. A mode can be low because its atoms are heavy, so these shares needn't show which atom is held most loosely.", "At 600 K its phonons are strongly damped. Heat then also shifts their frequencies, which is left out, and can change the value by a third or more.", "A separate calculation of its harmonic spectrum, by frozen waves, found no imaginary mode at its own wavevectors."]}, "run_times": {"this_property": ["Drawing of randomly displaced supercells: 1 s on 4 vCPUs (AMD EPYC).", "r²SCAN+rVV10 single point, 80 runs: from 6 s (32 atoms, 2×2×2 k-mesh) to 19 s (40 atoms, 18 k-points) on 16 vCPUs (AMD EPYC), summing to 15 min.", "r²SCAN+rVV10 single point, 14 runs (24 atoms, 12 k-points): 12 to 22 s each on 4 vCPUs (AMD EPYC), summing to 4.0 min.", "r²SCAN DFPT permittivity and Born charges with their ground state (8 atoms, 100 k-points, further k-points of its own for the field's response): 16 s on 16 vCPUs (AMD EPYC).", "phono3py and FourPhonon, phonon Boltzmann transport with three-phonon scattering and randomly sampled four-phonon processes, after a fit of force constants to given forces (8 atoms, 1,445 three-phonon q-points): 4.3 min on 16 vCPUs (AMD EPYC).", "Together these used 5.4 vCPU-hours."]}}